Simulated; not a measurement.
{"formula": "Ca5As3", "space_group": "P6_3/mcm", "property": "phonon spectrum", "method": {"name": "harmonic phonons by finite displacements in r²SCAN+rVV10", "program": "Our DFT code for the forces and phonopy 4.13 for the interpolation, with our own scripts for the force constants and sums", "known_error": "In our tests of r²SCAN, 11 of 136 crystals with a measured structure had an imaginary mode, and in 7 crystals whose lowest mode was at 20i to 73i cm⁻¹, VASP's lay within 9 cm⁻¹ of it."}, "notes": ["The electrons are smeared by 0.15 eV, which weakens any anomaly that comes from the Fermi surface.", "The zone's boundary is listed only where a wave doubles the cell.", "r²SCAN can invent an imaginary mode in a magnetic metal: in our test it gave a stable ferromagnet (hcp Co) a large one, in two programs.", "The k-points can move a metal's low modes far: in our tests a denser mesh raised one by half in one metal, and made a large imaginary one real in another.", "The spectrum is that of this magnetic state, and weak moments that the real metal lacks could hide an instability.", "A negative frequency is an imaginary one.", "Wavevectors q are in the reciprocal axes of the conventional cell."], "caution": "Some of these results are doubtful; see the notes after them.", "structure": {"cell": {"a": 8.458, "c": 6.722}, "sites": [["Ca", "4d", "1/3", "2/3", 0], ["Ca", "6g", 0.2538, 0, 0.25], ["As", "6g", 0.6106, 0, 0.25]], "relaxed_in": "r²SCAN+rVV10", "starting_structure": "a calculated one from the Materials Project"}, "values": {"has_imaginary_modes": null, "highest_frequency_cm-1": 276, "optical_frequencies_at_gamma_cm-1": [2, 2, 48, 66, 66, 110, 110, 112, 112, 118, 118, 120, 122, 124, 124, 124, 141, 149, 155, 155, 158, 158, 158, 158, 158, 158, 158, 159, 161, 177, 177, 180, 180, 195, 199, 199, 209, 214, 229, 246, 246, 259, 264, 264, 272], "frequencies_at_zone_boundary_cm-1": {"M": [18, 46, 58, 59, 64, 68, 75, 79, 84, 91, 106, 108, 113, 120, 127, 128, 128, 135, 137, 139, 139, 141, 143, 148, 149, 152, 153, 153, 154, 157, 159, 166, 172, 175, 175, 186, 198, 198, 218, 226, 226, 231, 237, 245, 253, 269, 271, 274], "L": [61, 61, 64, 64, 65, 65, 101, 101, 102, 102, 111, 111, 111, 111, 112, 112, 124, 124, 139, 139, 141, 141, 142, 142, 157, 157, 158, 158, 160, 160, 170, 170, 179, 179, 191, 191, 208, 208, 215, 215, 216, 216, 233, 233, 259, 259, 262, 262], "A": [68, 68, 68, 68, 78, 78, 78, 78, 81, 81, 102, 102, 102, 102, 126, 126, 135, 135, 135, 135, 142, 142, 145, 145, 156, 156, 156, 156, 170, 170, 170, 170, 189, 189, 195, 195, 195, 195, 195, 195, 235, 235, 237, 237, 257, 257, 257, 257]}, "dispersion_cm-1": {"(ζ, 0, 0)": {"ζ = 0": [0, 0, 0, 2, 2, 48, 66, 66, 110, 110, 112, 112, 118, 118, 120, 122, 124, 124, 124, 141, 149, 155, 155, 158, 158, 158, 158, 158, 158, 158, 159, 161, 177, 177, 180, 180, 195, 199, 199, 209, 214, 229, 246, 246, 259, 264, 264, 272], "ζ = 1/8*": [-13, 18, 21, 24, 33, 48, 65, 67, 108, 110, 110, 111, 117, 117, 120, 120, 121, 125, 133, 142, 147, 150, 152, 154, 155, 156, 156, 157, 157, 161, 163, 165, 177, 178, 178, 181, 191, 200, 204, 211, 215, 230, 245, 249, 260, 261, 264, 274], "ζ = 1/4*": [-8, 36, 40, 41, 49, 63, 65, 67, 100, 103, 106, 111, 114, 115, 123, 124, 127, 129, 140, 141, 143, 144, 145, 151, 153, 153, 154, 155, 156, 164, 165, 168, 172, 176, 177, 188, 188, 202, 211, 215, 217, 232, 241, 252, 253, 265, 265, 275], "ζ = 1/2": [18, 46, 58, 59, 64, 68, 75, 79, 84, 91, 106, 108, 113, 120, 127, 128, 128, 135, 137, 139, 139, 141, 143, 148, 149, 152, 153, 153, 154, 157, 159, 166, 172, 175, 175, 186, 198, 198, 218, 226, 226, 231, 237, 245, 253, 269, 271, 274]}, "(ζ, ζ, 0)": {"ζ = 0": [0, 0, 0, 2, 2, 48, 66, 66, 110, 110, 112, 112, 118, 118, 120, 122, 124, 124, 124, 141, 149, 155, 155, 158, 158, 158, 158, 158, 158, 158, 159, 161, 177, 177, 180, 180, 195, 199, 199, 209, 214, 229, 246, 246, 259, 264, 264, 272], "ζ = 1/12*": [-13, 21, 24, 27, 39, 48, 65, 67, 107, 109, 109, 111, 116, 118, 119, 122, 122, 126, 134, 143, 146, 149, 150, 154, 154, 156, 156, 157, 157, 161, 164, 166, 177, 178, 178, 182, 191, 201, 205, 211, 215, 230, 244, 249, 259, 261, 264, 274], "ζ = 1/3*": [22, 51, 51, 68, 69, 69, 83, 83, 85, 85, 90, 99, 119, 119, 129, 133, 133, 134, 137, 138, 138, 145, 146, 146, 151, 151, 152, 152, 154, 159, 159, 159, 165, 173, 173, 174, 205, 210, 210, 227, 230, 238, 239, 239, 256, 256, 276, 276], "ζ = 1/2": [18, 46, 58, 59, 64, 68, 75, 79, 84, 91, 106, 108, 113, 120, 127, 128, 128, 135, 137, 139, 139, 141, 143, 148, 149, 152, 153, 153, 154, 157, 159, 166, 172, 175, 175, 186, 198, 198, 218, 226, 226, 231, 237, 245, 253, 269, 271, 274]}, "(0, 0, ζ)": {"ζ = 0": [0, 0, 0, 2, 2, 48, 66, 66, 110, 110, 112, 112, 118, 118, 120, 122, 124, 124, 124, 141, 149, 155, 155, 158, 158, 158, 158, 158, 158, 158, 159, 161, 177, 177, 180, 180, 195, 199, 199, 209, 214, 229, 246, 246, 259, 264, 264, 272], "ζ = 1/24*": [-2, -2, 9, 10, 10, 49, 67, 67, 109, 109, 112, 112, 118, 118, 119, 122, 124, 124, 125, 142, 149, 155, 155, 157, 158, 158, 158, 158, 158, 158, 160, 161, 177, 177, 180, 180, 195, 199, 199, 209, 214, 229, 247, 247, 259, 263, 263, 272], "ζ = 1/4*": [35, 35, 43, 43, 48, 75, 75, 85, 101, 101, 104, 104, 105, 113, 113, 126, 126, 130, 132, 145, 147, 147, 152, 155, 156, 156, 157, 157, 161, 162, 162, 176, 176, 178, 186, 186, 195, 199, 199, 206, 215, 230, 250, 250, 251, 262, 262, 263], "ζ = 1/2": [68, 68, 68, 68, 78, 78, 78, 78, 81, 81, 102, 102, 102, 102, 126, 126, 135, 135, 135, 135, 142, 142, 145, 145, 156, 156, 156, 156, 170, 170, 170, 170, 189, 189, 195, 195, 195, 195, 195, 195, 235, 235, 237, 237, 257, 257, 257, 257]}}, "density_of_states": {"bin_width_cm-1": 20, "percent_of_modes": [0, 1, 5, 8, 6, 10, 12, 17, 12, 5, 7, 6, 5, 5], "percent_imaginary": 0.1}, "mean_frequency_cm-1": null, "zero_point_energy_meV_per_atom": null, "vibrational_entropy_J_per_K_mol_atoms": null, "isochoric_heat_capacity_J_per_K_mol_atoms": null}, "ground_state": {"method": "r²SCAN+rVV10", "program": "our DFT code", "energy_above_hull_meV_per_atom": 0, "magnetic_order": "ferromagnetic", "kind_of_order_is_decided_in_this_method": false}, "notes_on_the_results": {"notes": ["The force constants are from frozen waves at 4 distinct wavevectors, on a superlattice that is at least 13 Å across. The softest waves were calculated again with more k-points. One more wave was calculated, where the interpolation was imaginary.", "It isn't settled whether any mode is imaginary. The lowest calculated mode is 13i cm⁻¹ at q = (1/6, 0, 0). That mode's stiffness is within the calculation's noise of zero. It has 76% of its kinetic energy on Ca and 24% on As, and moves the atoms mostly along c. Ca moves furthest.", "The sums over the modes don't count as values, since they need every mode to be real, which is in doubt. With every imaginary mode taken as a real one of the same size, the sums over the zone give a mean frequency of 152 cm⁻¹, a zero-point energy of 28.3 meV per atom, and at 298 K an entropy of 35.8 and a heat capacity of 23.7 J/(K·mol of atoms).", "It's calculated as a metal, without LO–TO splitting, so if the real crystal has a gap, the top of each band of modes may be too low.", "The forces are those of its calculated ferromagnetic order at 0 K.", "The dispersion's lines are in the reciprocal axes of the conventional cell, and run from Γ up to the wave that doubles the primitive cell. A point with * is interpolated, which is least sure for the lowest branches, and can make a real mode imaginary. Here the interpolation may well make the lowest modes too soft.", "The remaining notes are on the crystal's structure and ground state.", "The magnetic order is undecided, since a rougher run with opposed spins, which are slight within the atomic spheres, ended near or below parallel spins and wasn't followed up. DFT often gives a metal weak moments that the real one lacks, so this one's may not be real."]}, "run_times": {"this_property": ["Our DFT code, r²SCAN+rVV10 single point, 36 runs (spin-polarised): from 27 s (16 atoms, 288 k-points) to 13 min (96 atoms, 24 k-points) on 16 vCPUs, summing to 3.6 h.", "Our DFT code, r²SCAN+rVV10 single point, 7 runs (96 atoms, 24 k-points, spin-polarised): 5.6 to 6.7 min each on 32 vCPUs (AMD EPYC), summing to 42 min.", "phonopy, phonon spectrum and thermal properties from given force constants (16 atoms): 1 s on 4 vCPUs (AMD EPYC).", "phonopy, phonon density of states from given force constants (16 atoms): 1 s on 4 vCPUs (AMD EPYC).", "phonopy, phonon dispersion from given force constants (16 atoms): 1 s on 4 vCPUs (AMD EPYC).", "Together these used 80 vCPU-hours."]}}